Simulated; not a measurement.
{"formula": "Pt12In3Ge", "space_group": "P4/mmm", "property": "Bader charges", "method": {"name": "r²SCAN, with Bader's analysis of the density", "program": "our DFT code", "known_error": "In our tests on over 100 crystals, our DFT code's and VASP's mean charges of an element differed by 0.01 e in the median, and by about 0.3 e at most, in perchlorates, where our DFT code's match a calculation with all the electrons."}, "notes": ["Sites are numbered by element in the order of the structure's list, and are given only where an element's atoms differ by 0.05 e or more.", "A Bader charge is not an oxidation state: in a salt it's usually smaller, and in an alloy it also counts how the atoms share the space.", "Our own script averages the atoms' charges, and gives any maximum of the density on a bond between two like atoms of a non-metal or metalloid to those atoms.", "Electrons between the atoms, as in an electride, count as an atom's unless the density has a maximum there.", "The values leave out spin–orbit coupling."], "structure": {"cell": {"a": 3.991, "c": 15.984}, "sites": [["Pt", "1a", 0, 0, 0], ["Pt", "1b", 0, 0, 0.5], ["Pt", "2g", 0, 0, 0.254], ["Pt", "4i", 0, 0.5, 0.1264], ["Pt", "4i", 0, 0.5, 0.3805], ["In", "1c", 0.5, 0.5, 0], ["In", "2h", 0.5, 0.5, 0.2515], ["Ge", "1d", 0.5, 0.5, 0.5]], "relaxed_in": "r²SCAN", "starting_structure": "a calculated one from the Alexandria database"}, "values": {"mean_charges_e": {"Pt": -0.35, "In": 1.14, "Ge": 0.82}, "charges_of_unlike_sites_e": {"Pt1": -0.39, "Pt2": -0.24, "Pt3": -0.39, "Pt4": -0.38, "Pt5": -0.32}, "mean_basin_volumes_Å3": {"Pt": 17.1, "In": 12.7, "Ge": 11.9}}, "ground_state": {"method": "r²SCAN", "program": "our DFT code", "energy_above_hull_meV_per_atom": 25, "magnetic_order": "none"}, "notes_on_the_results": {"notes": ["The remaining notes are on the crystal's structure and ground state.", "Spin–orbit coupling takes the ground state's density of states at the Fermi level from 0.68 to 0.53 per eV per atom."]}, "run_times": {"this_property": ["Our DFT code, r²SCAN single point with Bader charges (16 atoms, 864 k-points): 18 s on 16 vCPUs (AMD EPYC)."]}}